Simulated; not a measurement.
{"formula": "MgAu2F8", "space_group": "C2/m", "property": "surface energy and band edges", "of": {"face": "(0 0 1)", "termination": "AuF4, with Mg at 1.29 Å beneath it as cut"}, "method": {"name": "r²SCAN+rVV10 on a slab, with HSE06 for the band edges that are marked so", "program": "dft", "known_error": "In our tests on ten faces, ionisation energies were on average 0.4 eV off in HSE06 and 0.8 in r²SCAN, and up to 1.1 and 1.7 too low (MgO), and seven faces' affinities 0.3 and 0.4 eV off on average, and up to 0.9 and 1.2; the surface energy is untested."}, "notes": ["Layers, chains or molecules can stay where the learned potential left them, with forces under the limit, so the outer atoms' moves are unsure.", "The cut breaks no bond between nearest neighbours.", "The slab is bare and stoichiometric. A learned potential (PET-OMat) chose its cut and starting positions, from which r²SCAN+rVV10 relaxed it, with its middle held. A reconstruction may have been missed.", "The values leave out spin–orbit coupling.", "The remaining notes are on the crystal's structure and ground state.", "In our tests on compounds of Rh, Ir, Pd, Pt or Au with oxygen or a halogen, the gap in r²SCAN+rVV10 was typically 30 to 50% narrower than HSE06's, which may itself be too wide."], "structure": {"cell": {"a": 8.841, "b": 6.432, "c": 5.321, "beta": 102.71}, "sites": [["Mg", "2a", 0, 0, 0], ["Au", "4i", 0.3515, 0, 0.7438], ["F", "4i", 0.1317, 0, 0.7485], ["F", "4i", 0.4323, 0, 0.2565], ["F", "8j", 0.1427, 0.1983, 0.2373]], "relaxed_in": "r²SCAN+rVV10", "starting_structure": "a calculated one from the Alexandria database", "slab": {"atoms": 44, "thickness_A": 20.8, "surface_cell": {"a": 5.47, "b": 5.47, "gamma": 107.9}}}, "values": {"surface_energy_J_per_m2": 0.2, "cleavage_energy_meV_per_A2": 24.8, "ionisation_energy_eV": 8.27, "electron_affinity_eV": 6.18, "ionisation_energy_hse06_eV": 9.26, "electron_affinity_hse06_eV": 5.58, "gap_at_face_eV": 2.09, "tensile_surface_stress_averaged_over_directions_N_per_m": -0.2, "outer_atoms_move_out_from_slab_middle_A": {"F": {"least": -0.06, "greatest": 0.13}, "Au": -0.01}}, "ground_state": {"method": "r²SCAN+rVV10", "program": "dft", "energy_above_hull_meV_per_atom": 21, "magnetic_order": "none"}, "notes_on_the_results": {"notes": ["The remaining notes are on the crystal's structure and ground state.", "The crystal lies 21 meV per atom above another structure of this formula, a measured one (COD 1510402) in space group P2_1/c."]}, "run_times": {"this_property": ["The learned potential PET-OMat, first guess at the structure, which DFT may not use (11 atoms): 13 s on 4 vCPUs (Intel Xeon).", "The learned potential PET-OMat, screening and relaxations of candidate slabs, 3 runs (at most 128 atoms): from 2.1 min (1 face) to 8.8 min (13 faces) on 16 vCPUs (AMD EPYC), summing to 13 min.", "r²SCAN+rVV10 relaxation in a fixed cell, 8 runs (cell with vacuum): from 8 s (33 atoms, 9 k-points, 5 steps) to 85 s (44 atoms, 12 k-points, 9 steps) on 16 vCPUs, summing to 3.5 min.", "r²SCAN+rVV10 single point, 10 runs (cell with vacuum): from 10 s (33 atoms, 6 k-points) to 30 s (33 atoms, 16 k-points) on 16 vCPUs, summing to 2.8 min.", "r²SCAN+rVV10 single point, 4 runs: from 16 s (11 atoms, 80 k-points) to 37 s (33 atoms, 9 k-points, cell with vacuum) on 4 vCPUs (Intel Xeon), summing to 93 s.", "r²SCAN+rVV10 single point with band energies, 4 runs (cell with vacuum): from 25 s (44 atoms, 16 k-points, bands at 38 k-points) to 43 s (44 atoms, 16 k-points, bands at 24 k-points) on 16 vCPUs, summing to 2.2 min.", "r²SCAN+rVV10 single point with band energies, 2 runs (11 atoms, bands at 1 k-point): 12 s (50 k-points) and 13 s (75 k-points) on 4 vCPUs (Intel Xeon).", "HSE06 single point with band energies (11 atoms, 75 k-points, bands at 4 k-points): 14 s on 16 vCPUs (AMD EPYC).", "HSE06 single point, 3 runs (33 atoms, cell with vacuum): from 23 s to 82 s (both of those: 9 k-points) on 16 vCPUs, summing to 3.1 min.", "Together these used 6.8 vCPU-hours.", "These runs were for 4 cuts of its faces together."]}}